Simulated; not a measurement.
{"formula": "CaPd2F11", "space_group": "I4/mcm", "property": "surface energy and work function", "of": {"face": "(1 0 1)", "terminations": ["F, with F at 0.49 Å and F at 1.13 Å beneath it as cut", "F, with F at 1.13 Å beneath it as cut"]}, "method": {"name": "r²SCAN on a slab", "program": "dft", "known_error": "In our r²SCAN tests on four faces of Fe and Ni, work functions were 0.25 to 1.0 eV too low, and Fe's mean surface energy matched measurement; other magnets' are untested."}, "notes": ["The slab was started in the crystal's magnetic order, and no other was tried at the face.", "The surface stress is rough: in our test on one face of a metal, it went from 0.8 to 1.9 N/m with the mesh and the thickness.", "The cut isn't flat, but goes round some atoms.", "The cut breaks 6.8 Ca–F (2.38 Å) and 1.7 Pd–F (2.01 Å) bonds per nm², for the two new faces together.", "The slab's two sides differ, so its energy and stress are their means, and any pair of numbers is in the order of the terminations.", "The slab is bare and stoichiometric. A learned potential (PET-OMat) chose its cut and starting positions, from which r²SCAN relaxed it, with its middle held. A reconstruction may have been missed, and no other thickness was tried.", "The remaining notes are on the crystal's structure and ground state.", "Without a U, r²SCAN can turn an insulating oxide or halide with moments into a metal.", "r²SCAN can give a metal moments that are too large, or that the real one lacks, and can choose the wrong order."], "caution": "Some of these results are doubtful; see the notes after them.", "structure": {"cell": {"a": 8.757, "c": 10.24}, "sites": [["Ca", "4a", 0, 0, 0.25], ["Pd", "8h", 0.162, 0.662, 0], ["F", "4d", 0, 0.5, 0], ["F", "8h", 0.309, 0.809, 0], ["F", "32m", 0.0568, 0.2261, 0.3692]], "relaxed_in": "r²SCAN", "starting_structure": "a calculated one from the Alexandria database", "slab": {"atoms": 56, "thickness_A": 13.3, "surface_cell": {"a": 8.03, "b": 8.03, "gamma": 66.0}}}, "values": {"mean_surface_energy_J_per_m2": 0.21, "work_function_eV": [9.21, 9.14], "mean_tensile_surface_stress_averaged_over_directions_N_per_m": 0.3, "outer_atoms_move_out_from_slab_middle_A": [{"F": 0.06}, {"F": -0.33}]}, "ground_state": {"method": "r²SCAN", "program": "dft", "energy_above_hull_meV_per_atom": 31, "magnetic_order": "ferromagnetic", "kind_of_order_is_decided_in_this_method": false}, "notes_on_the_results": {"notes": ["The work function lies outside the usual range, so it may be wrong.", "Relaxing forms new Pd–F bonds of 2.02 Å in place of severed ones.", "It moves F atoms by up to 2.4 Å, so the values are of a face that has rearranged, and may no longer end as it was cut.", "The atoms of so soft a crystal can stay where the learned potential left them, with forces under the limit, so the outer atoms' moves are unsure.", "The remaining notes are on the crystal's structure and ground state.", "The magnetic order is undecided, since the lowest states are too close to rank with confidence.", "The ground state's Fermi level lies about 0.2 eV below a gap of about 1.6 eV, with 2 holes between them for every 28 atoms."]}, "run_times": {"this_property": ["The learned potential PET-OMat, first guess at the structure, which DFT may not use (28 atoms): 11 s on 4 vCPUs (Intel Xeon).", "The learned potential PET-OMat, screening and relaxations of candidate slabs, 4 runs: from 3.9 min (at most 96 atoms, 1 face) to 8.8 min (at most 96 atoms, 6 faces) on 16 vCPUs, summing to 26 min.", "r²SCAN relaxation in a fixed cell, 4 runs (spin-polarised, cell with vacuum): from 3.0 min (84 atoms, 20 k-points, 5 steps) to 12 min (84 atoms, 20 k-points, 7 steps) on 16 vCPUs (Intel Xeon), summing to 25 min.", "r²SCAN single point, 7 runs (spin-polarised): from 2.9 min (28 atoms, 595 k-points) to 12 min (84 atoms, 42 k-points, cell with vacuum) on 16 vCPUs (Intel Xeon), summing to 38 min.", "Together these used 24 vCPU-hours.", "These runs were for 4 cuts of its faces together."]}}